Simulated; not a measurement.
{"step": "Al(N(CH3)2)3I* → Al(N(CH3)2)2I* + N(CH3)2*", "face": "η₂-CuAl(001)", "about": "Part of a network of reactions for the thermal atomic layer deposition of CuAl on itself. The slab was cut from the crystal at rev-vdW-DF2's lattice (a = 12.064, b = 4.085, c = 6.914 Å), and is 11.3 Å thick, with its lowest 70% of atoms held and Al and Cu outermost. That cell is monoclinic, with β = 124.9°. In rev-vdW-DF2 it had the lowest surface energy of 43 endings of 6 low-index faces that aren't polar, each in its smallest cell, at chemical potentials midway between those of the film's equilibria with its two neighbouring solids. In rev-vdW-DF2's tests of this slab with Cl, CO and an adatom, a finer k-mesh than the energies' moved an energy of adsorption by up to 0.02 eV (1.6%), a wider cell (where the site was the same) by 0.01 eV (1.1%), and more held layers by 0.05 eV (3.6%), where the percentages are of those energies' mean size. The film is taken to be this form of the crystal, though it may grow in another, or be amorphous.", "method": "Plane-wave PAW DFT in our DFT code. rev-vdW-DF2 made the structures and vibrations, from starts that learned potentials proposed, and r²SCAN+rVV10, optB88-vdW and RPBE are single points on those structures. optB88-vdW is close kin to rev-vdW-DF2, so their agreement shows little, and RPBE has no dispersion, so it binds large fragments too weakly. A star marks what is adsorbed. Each fragment is alone in its cell on a clean face, where a film that grows is crowded and rough. Energies are electronic, with no zero-point energy unless they say so. The slab is Al72Cu66, with its lowest 96 atoms held, in a cell of 1.48 nm² by 30 Å, with a dipole correction. Its k-mesh is 2×2 shifted for structures and 3×3 shifted for energies, which are extrapolated from a Gaussian smearing of 0.2 eV. Each energy had a search for lower electronic states. rev-vdW-DF2's also tested for a magnet, and the other methods have spin only where it found one. Wavenumbers are with the slab held still, so by the reduced mass the stretch of a bond to one of its atoms is too low, by up to about half where that atom is much the lighter. Reactants and products are each at their lowest found, and apart, from runs that aren't among those timed here. Atoms count as bonded within 1.22 times the sum of their covalent radii plus 0.1 Å, and hollows of different stacking aren't told apart.", "search": "The learned potential PET-MAD began 18 scans and 40 guesses with the bonds half made, and refined the lowest, which it also tried at 24 other places. Another learned potential climbed from 32 copies of the lowest tops. DFT tried 2 of the lowest paths, and a lower one may exist. Moves between sites and conformers are taken to be faster than the step. One calculator jumped between all these structures, which is the likely cause of any warning on its trajectory's energy.", "known_errors": ["Against 15 barriers of small molecules on Ru, Rh, Ir and NiAl, derived from measurements (three are those of functionals that match molecular beams, one of them RPBE), the mean absolute error was 0.41 eV (46% of the mean size) in rev-vdW-DF2, 0.50 (55%) in r²SCAN+rVV10, 0.35 (39%) in optB88-vdW and 0.16 (18%) in RPBE. On average rev-vdW-DF2 put the 7 from the gas 0.56 eV (77%) too low, the 5 splittings on the surface 0.29 eV (31%) too low and the 3 recombinations 0.28 eV (22%) too high. In rev-vdW-DF2, 29 differences between them of over 0.2 eV (0.87 on average) were 58% off, and 86% had the right sign. So rev-vdW-DF2 missed our pass mark (0.2 eV and 25%, with differences under 50% off and 85% right in sign). RPBE met it. Trends between faces are barely tested. No measured case had a halogen, a precursor or a large ligand, or was on Mo or a silicide.", "In all 26 whole reactions that were checked against tabulated enthalpies (of metal halides, carbonyls and RuO₄), all four methods put the way from the gaseous precursor to the film too far uphill, by a mean 1.6 to 1.9 eV a molecule (47% to 57% of the mean size). Their spread doesn't show this error, and how it's shared among the steps is unknown.", "A random 162 steps were searched again on PET-MAD alone, about three times as hard and from another seed. In rev-vdW-DF2 its top was over 0.1 eV lower (about 14% of a typical barrier) in 24, and that much higher in 11. Only 10 of the lower ones were converged saddles that lead to the products, and those were at most 0.5 eV lower.", "As a test of the program alone, VASP made r²SCAN+rVV10 single points on the same structures for 1099 steps of smaller fragments without spin. Its barriers differed from our DFT code's by a mean 0.004 eV (0.6% of their mean size), and by at most 0.03."], "outcome": "The top is a saddle that was converged on DFT's forces, with a negative curvature along its mode. DFT relaxations from its two sides gave the structures before and after it. Those could stop at 0.05 eV/Å, so either may be a shelf and no true minimum. It's the highest point of a path of several stages, not all of which DFT followed. The reactants are still whole on both sides of this saddle, so it only changes how they're bound. A further search went on from there towards the products, and its top lies 0.46 eV lower in rev-vdW-DF2.", "top_above_the_reactants_eV": {"rev-vdW-DF2": 0.81, "r²SCAN+rVV10": 0.96, "optB88-vdW": 0.81, "RPBE": 0.67, "range": "0.29 eV, 36% of their mean size (0.15 eV without RPBE)"}, "reaction_energy_eV": {"rev-vdW-DF2": -0.32, "r²SCAN+rVV10": -0.04, "optB88-vdW": -0.38, "RPBE": -0.57, "range": "0.53 eV, 162% of their mean size (0.34 eV without RPBE)", "signs": "agree"}, "rates": {"about": "By transition-state theory, at kT/h over the highest in free energy of the top and the two sides, with no tunnelling, diffusion or count of equivalent paths. Where two fragments meet, a constant is per site, and is to be multiplied by both coverages. The adsorbate's atoms vibrate harmonically on a rigid slab, with imaginary modes and those under 50 cm⁻¹ raised to that, which understates the entropy of what is loosely bound.", "°C": [200, 300, 400], "forward": {"rev-vdW-DF2_zero_point_change_to_the_top_eV": -0.07, "rev-vdW-DF2_prefactor_over_the_top_at_300_°C_per_s": "1.3e+13", "log10_rate_constant_per_s": {"rev-vdW-DF2": [5.1, 6.6, 7.6], "r²SCAN+rVV10": [3.5, 5.2, 6.4], "optB88-vdW": [5.2, 6.6, 7.6], "RPBE": [6.7, 7.8, 8.7], "range": [3.2, 2.6, 2.3], "range_without_RPBE": [1.7, 1.4, 1.2]}}, "backward": {"rev-vdW-DF2_zero_point_change_to_the_top_eV": -0.01, "rev-vdW-DF2_prefactor_over_the_top_at_300_°C_per_s": "5.8e+12", "log10_rate_constant_per_s": {"rev-vdW-DF2": [0.7, 2.8, 4.3], "r²SCAN+rVV10": [2.1, 4.0, 5.3], "optB88-vdW": [0.1, 2.4, 3.9], "RPBE": [-0.4, 1.9, 3.6], "range": [2.5, 2.1, 1.7], "range_without_RPBE": [2.0, 1.6, 1.4]}}}, "in_rev-vdW-DF2": {"apart": {"Al(N(CH3)2)3I*": "N to 1 Al (×3)", "Al(N(CH3)2)2I*": "Al to 1 Al; N to 1 Al (×2)", "N(CH3)2*": "N to 2 Al"}, "along_the_path": {"before": {"eV_against_the_top_on_the_structures_mesh": -0.23, "parting_Al1–N15_Å": 2.0, "bonded": "Al to 1 Cu; N to 1 Al (×2); N to 1 Cu"}, "top": {"eV_against_the_top_on_the_structures_mesh": 0.0, "parting_Al1–N15_Å": 2.04, "bonded": "Al to 1 Al; N to 1 Al (×2)"}, "after": {"eV_against_the_top_on_the_structures_mesh": -0.48, "parting_Al1–N15_Å": 2.2, "bonded": "Al to 2 Al and 1 Cu; N to 1 Al (×3)"}}, "at_the_top": {"bonds_to_the_slab_Å": {"Al1–Al(s)": [3.14], "N6–Al(s)": [2.02], "N15–Al(s)": [2.03]}, "own_bonds_Å": {"Al1–N6": 1.99, "C2–N6": 1.49, "N6–C7": 1.49, "Al1–N15": 2.04, "C11–N15": 1.5, "N15–C16": 1.49, "Al1–N24": 1.9, "C20–N24": 1.46, "N24–C25": 1.48, "Al1–I29": 2.62}, "bader_charge_e": -0.99, "bader_charges_e": {"Al1": 2.31, "C2": 0.27, "N6": -1.5, "C7": 0.28, "C11": 0.25, "N15": -1.48, "C16": 0.27, "C20": 0.33, "N24": -1.35, "C25": 0.3, "I29": -0.71}, "work_function_eV": {"clean": 4.1, "with_it": 4.14}, "largest_move_of_a_slab_atom_Å": 0.33, "wavenumbers_cm-1": "20i 38 49 67 71 84 116 139 148 164 170 197 206 215 218 224 228 232 243 244 252 257 284 300 326 354 400 424 464 488 508 532 570 851 869 903 982 994 1024 1062 1065 1069 1077 1082 1101 1107 1137 1141 1184 1187 1199 1369 1374 1378 1396 1398 1400 1406 1409 1419 1422 1429 1433 1435 1443 1444 1450 1455 1455 2840 2878 2883 2905 2910 2914 2919 2922 2924 2969 2971 2977 2981 2994 3019 3035 3041 3046", "structure_Å": "Al1 0.00 0.00 2.72; C2 0.10 -2.94 2.93; H3 -0.41 -3.89 2.69; H4 1.14 -3.03 2.59; H5 0.07 -2.77 4.02; N6 -0.60 -1.83 2.21; C7 -2.03 -1.98 2.54; H8 -2.39 -2.99 2.27; H9 -2.64 -1.26 1.97; H10 -2.20 -1.81 3.62; C11 -0.81 2.75 3.03; H12 -1.48 3.59 2.80; H13 0.19 3.03 2.69; H14 -0.80 2.58 4.11; N15 -1.30 1.52 2.31; C16 -2.69 1.31 2.81; H17 -3.25 2.25 2.71; H18 -2.69 1.01 3.87; H19 -3.22 0.56 2.21; C20 2.44 1.53 2.70; H21 3.51 1.54 2.40; H22 1.93 2.28 2.07; H23 2.39 1.86 3.75; N24 1.88 0.20 2.51; C25 2.75 -0.75 3.23; H26 3.80 -0.59 2.93; H27 2.68 -0.63 4.32; H28 2.50 -1.79 2.98; I29 -0.28 -0.09 5.33; Al(s) -0.14 -1.92 0.24; Al(s) -1.31 1.87 0.32"}}, "notes": ["Whatever has over nine atoms other than H is in a wider cell than the rest. Each energy is taken against its own cell's clean slab."], "run_times": ["a search for a fragment's poses with the learned potential PET-MAD (167 atoms): 1,586 s on 16 vCPUs (AMD EPYC).", "a search for a step's saddles with the learned potential PET-MAD, 2 runs (167 atoms): 2,315 to 2,442 s each on 16 vCPUs (AMD EPYC, Intel Xeon).", "rev-vdW-DF2 search for a saddle and its ends in our DFT code, with the learned potential PET-MAD choosing the steps, 2 runs (167 atoms): 1,228 to 2,126 s each on 16 vCPUs (Intel Xeon).", "rev-vdW-DF2 relaxation of a slab in our DFT code (138 atoms): 83 s on 16 vCPUs (AMD EPYC).", "rev-vdW-DF2 single point on a slab in our DFT code, with a search for lower electronic states, 2 runs (138 atoms): 58 to 892 s each on 16 vCPUs (AMD EPYC, Intel Xeon).", "r²SCAN+rVV10 single point on a slab in our DFT code, with a search for lower electronic states, 2 runs (138 to 167 atoms): 311 to 379 s each on 16 vCPUs (AMD EPYC).", "optB88-vdW single point on a slab in our DFT code, with a search for lower electronic states, 2 runs (138 to 167 atoms): 221 to 238 s each on 16 vCPUs (AMD EPYC, Intel Xeon).", "RPBE single point on a slab in our DFT code, with a search for lower electronic states, 2 runs (138 to 167 atoms): 84 to 166 s each on 16 vCPUs (AMD EPYC, Intel Xeon).", "searches for saddles and their ends with a learned potential, and not DFT (167 atoms): 45 s on one shared H100.", "a run of our DFT code that needed more memory (167 atoms): 674 s on 16 vCPUs (AMD EPYC).", "rev-vdW-DF2 single point on a slab in our DFT code, with a search for lower electronic states (167 atoms): 375 s on 32 vCPUs (AMD EPYC).", "rev-vdW-DF2 force constants of an adsorbate by finite differences in our DFT code, 5 runs (167 atoms): 1,060 to 2,348 s each on 16 vCPUs (AMD EPYC, Intel Xeon)."]}